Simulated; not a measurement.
{"formula": "CuGeO3", "space_group": "C2/m", "property": "effective masses", "method": {"name": "r²SCAN+rVV10 without spin–orbit coupling or phonons, as the bare bands' conductivity masses, averaged over each edge's carriers at 300 K", "program": "The DFT code and BoltzTraP2 26.3.1"}, "notes": ["The layers lie in the ab plane.", "A carrier's mass is the harmonic mean over directions.", "The distance to the next band is the least at one k-point, among the states within 0.1 eV of the edge.", "The moments are held in their order, which a real crystal may have lost at 300 K. Another order, even of nearly the same energy, can halve or double a heavy mass.", "The remaining notes are on the crystal's structure and ground state.", "Without a U, the gap in r²SCAN+rVV10 of a compound with moments on an open d shell can be several times too narrow.", "r²SCAN+rVV10 can choose the wrong magnetic order, or give one to a crystal that really has none."], "caution": "Some of these results are doubtful; see the notes after them.", "structure": {"cell": {"a": 11.314, "b": 2.972, "c": 6.796, "beta": 101.64}, "sites": [["Cu", "4i", 0.1202, 0, 0.4231], ["Ge", "4i", 0.3878, 0, 0.173], ["O", "4i", 0.1487, 0, 0.9632], ["O", "4i", 0.3199, 0, 0.3864], ["O", "4i", 0.4543, 0, 0.7399]], "relaxed_in": "r²SCAN+rVV10", "starting_structure": "a calculated one from the Alexandria database"}, "values": {"electron_mass_mₑ": 3.7, "electron_masses_by_direction_mₑ": {"along b": 1.7, "at 24° from the normal to the ab plane": 5.2, "at 4° from [10−1]": 36}, "electron_mass_within_layers_mₑ": 3.1, "electron_density_of_states_mass_mₑ": 7.9, "effective_density_of_conduction_states_at_300_K_per_cm3": 5.6e+20, "distance_to_the_next_conduction_band_of_its_spin_eV": 0.0, "hole_mass_mₑ": 4.9, "hole_masses_by_direction_mₑ": {"along b": 2.6, "along a": 4.9, "normal to the ab plane": 49}, "hole_mass_within_layers_mₑ": 3.4, "hole_density_of_states_mass_mₑ": 8.8, "effective_density_of_valence_states_at_300_K_per_cm3": 6.6e+20, "distance_to_the_next_valence_band_of_its_spin_eV": 0.0}, "ground_state": {"method": "r²SCAN+rVV10", "program": "dft", "energy_above_hull_meV_per_atom": 93, "magnetic_order": "antiferromagnetic"}, "notes_on_the_results": {"notes": ["The gap of these bands, 1.54 eV, is well under HSE06's, 3.94, but HSE06 can overstate the gaps of such compounds, so either may be the nearer.", "The magnetic cell is twice as large as the crystal's primitive cell. That folds the bands, so the next band can be the same one, brought from another wavevector.", "The remaining notes are on the crystal's structure and ground state.", "Another structure of this formula, a measured one (COD 1539510) in space group Pmma, lies 32 meV per atom below the crystal."], "on_the_method": {"known_error": "We have no test on magnets or on bands as narrow as its electrons' and holes', whose masses depend strongly on the functional, and whose real carriers often hop as small polarons."}}, "run_times": {"this_property": ["r²SCAN+rVV10 single point with band energies, 6 runs (20 atoms, 200 k-points, spin-polarised): from 23 s (bands at 2 k-points) to 78 s (bands at 320 k-points) on 16 vCPUs (AMD EPYC), summing to 4.9 min.", "BoltzTraP2, band interpolation and Boltzmann transport (20 atoms, 12 bands, 654 irreducible k-points): 15 s on 4 vCPUs (AMD EPYC).", "Together these used 79 vCPU-minutes."]}}